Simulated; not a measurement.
{"formula": "CuZnMnSnSe4", "space_group": "I-4", "property": "band gap", "method": {"name": "HSE06, without phonons or spin–orbit coupling, but for the values that name the coupling", "program": "dft", "known_error": "In our tests on 44 magnetic insulators of 3d metals, HSE06 missed the measured gap, mostly an edge of absorption, by 0.7 eV on average, and was usually too wide."}, "notes": ["Whether the gap is direct is judged in the zone of the magnetic cell, which is twice as large as the crystal's primitive cell and folds its bands.", "HSE06 can hold up moments and open a false gap in a compound that is really a metal, as many with one d electron or a mixed valence are.", "That is with the moments along c, and is only an estimate, since a magnet's band edges may be other states in the two methods.", "The remaining notes are on the crystal's structure and ground state.", "r²SCAN+rVV10 can choose the wrong magnetic order, or give one to a crystal that really has none."], "caution": "The crystal's structure or ground state is in some doubt; see the notes after the results.", "values": {"band_gap_eV": 0.44, "gap_type": "indirect", "least_direct_gap_eV": 0.61, "band_gap_with_spin_orbit_eV": 0.42}, "structure": {"cell": {"a": 5.805, "c": 11.657}, "sites": [["Cu", "2a", 0, 0, 0], ["Zn", "2c", 0, 0.5, 0.25], ["Mn", "2d", 0, 0.5, 0.75], ["Sn", "2b", 0, 0, 0.5], ["Se", "8g", 0.2219, 0.2301, 0.1303]], "relaxed_in": "r²SCAN+rVV10", "starting_structure": "a calculated one from the Open Quantum Materials Database"}, "ground_state": {"method": "r²SCAN+rVV10", "program": "dft", "energy_above_hull_meV_per_atom": 99, "band_gap_eV": 0.11, "band_gap_with_spin_orbit_eV": 0.1, "magnetic_order": "antiferromagnetic"}, "notes_on_the_results": {"notes": ["The gap with spin–orbit coupling is HSE06's, less the 0.02 eV that the coupling takes from the gap in r²SCAN+rVV10 on this structure.", "The coupling changes the ground state's gap by at most a third, and on average narrows its direct gaps by under a third of the least one, so the bands are taken not to be inverted by it.", "The remaining notes are on the crystal's structure and ground state.", "A non-collinear magnetic order, of which none was calculated, is likely to be lower.", "In its magnetic order, a distortion strains the crystal by up to 1.8% and shifts atoms by up to 0.08 Å, which is averaged out in the structure that is given.", "Calculated moments can open a gap as narrow as this crystal's in one that is really a metal, as r²SCAN's do in TaSe₂, though a real gap may also be wider."]}, "run_times": {"this_property": ["HSE06 single point with band energies, 5 runs (16 atoms, 24 k-points, spin-polarised): from 1.8 min (bands at 8 k-points) to 3.7 min (bands at 15 k-points) on 16 vCPUs, summing to 13 min.", "PBEsol+U single point, 2 runs (16 atoms, 8 k-points, spin-polarised): 16 to 19 s each on 4 vCPUs (AMD EPYC).", "PBEsol+U search for the lowest filling of the orbitals (16 atoms, 8 k-points, spin-polarised, light settings): 17 s on 4 vCPUs (AMD EPYC).", "Together these used 3.5 vCPU-hours."]}}